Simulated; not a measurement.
{"formula": "RuIrGa2", "space_group": "P4/mmm", "property": "orbital make-up of the electronic states", "method": {"name": "r²SCAN, with Löwdin's projections of the states", "program": "our DFT code", "known_error": "In our tests on 61 crystals, our DFT code and VASP agreed within 0.05 eV on a centre and 1 point on a share nine times in ten, but another choice of orbitals often changes a share by 10 to 60% of itself, and typically moves a centre by 0.1 eV, or by 0.3 for an early metal's d and 0.7 for a metal's p."}, "notes": ["Our DFT code projects the states on free atoms' orbitals, made orthogonal by Löwdin's method, and our own script averages over energy, so counts and shares are approximate.", "A shell's centre is the mean energy of the middle 80% of its filled states, over all its element's atoms, and its marks are the means around their 10% and 90% points. Its count includes its share of the bonds, so a formally empty shell has one too.", "Energies are from the Fermi level, and states are counted down to −12 eV, or −17 for Ga 4s and Ga 4p. A shell may have gaps between its marks, so its centre is a mean and needn't be a level. Weight in a distant band can pull a mark far out, and the centre too.", "Densities of states are of both spins, and are converged to about 5%, except beside narrow peaks and in dips. Those at the Fermi level are averaged over about 0.1 eV, so beside a steep edge they take in its tail.", "The rest of the states lies in shells that aren't named, such as most elements' outer s, or in no orbital, as between the atoms. Most metals' empty p shells aren't projected on, so their neighbours' counts and shares take in part of that weight.", "These states are calculated without spin–orbit coupling, which would split Ir 5d."], "values": {"filled_shells": {"Ru 4d": {"electrons_per_atom": 7.5, "centre_eV": -2.13, "lower_mark_eV": -5.2, "upper_mark_eV": -0.5}, "Ir 5d": {"electrons_per_atom": 8.1, "centre_eV": -3.04, "lower_mark_eV": -5.9, "upper_mark_eV": -1.1}, "Ga 4s": {"electrons_per_atom": 0.9, "centre_eV": -7.9, "lower_mark_eV": -10.3, "upper_mark_eV": -4.8}, "Ga 4p": {"electrons_per_atom": 2.1, "centre_eV": -4.57, "lower_mark_eV": -8.8, "upper_mark_eV": -1.4}}, "states_at_the_fermi_level_per_eV_per_atom": 0.33, "mean_states_per_eV_per_atom_in_ranges_from_the_fermi_level": {"−1.5 to 0 eV": 0.87, "−0.3 to 0 eV": 0.5, "0 to 0.3 eV": 0.26, "0 to 1.5 eV": 0.23}, "shares_at_the_fermi_level_percent": {"Ru 4d": 55, "Ir 5d": 19, "Ga 4p": 15, "Ga 4s": 5, "the rest": 6}, "states_at_the_fermi_level_per_eV_per_atom_of_its_element": {"Ru 4d": 0.72, "Ir 5d": 0.25, "Ga 4s": 0.035, "Ga 4p": 0.095}}, "structure": {"cell": {"a": 3.005, "c": 6.025}, "sites": [["Ru", "1a", 0, 0, 0], ["Ir", "1b", 0, 0, 0.5], ["Ga", "2h", 0.5, 0.5, 0.2422]], "relaxed_in": "r²SCAN", "starting_structure": "a calculated one from the Open Quantum Materials Database"}, "ground_state": {"method": "r²SCAN", "program": "our DFT code", "energy_above_hull_meV_per_atom": 27, "magnetic_order": "none"}, "notes_on_the_results": {"notes": ["Within 1.5 eV of the Fermi level the density of states, per eV and atom and averaged over about 0.1 eV, is highest (1.28) at −1.00 eV. It stays above half of that from −2.88 to −0.23 eV, which reaches beyond those 1.5 eV. Within 1.5 eV of the Fermi level it is lowest (0.15) at +0.80 eV.", "The remaining notes are on the crystal's structure and ground state.", "The crystal lies 27 meV per atom above another structure of this formula, one from the Materials Project in space group Fm-3m."]}, "run_times": {"this_property": ["Our DFT code, r²SCAN single point with density of states (4 atoms, 864 k-points, 5,324-point k-mesh for the density of states): 31 s on 4 vCPUs (Intel Xeon)."]}}